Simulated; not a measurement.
{"material": "amorphous Sb₄₀Ge₂₅Te₃₅", "nominal_atomic_percent": {"Ge": 25.0, "Sb": 40.0, "Te": 35.0}, "how_its_cells_were_made": "A learned potential (a NEP) cooled 6 melts of about 100 atoms (starting temperature 1200 K) at 0.7 K/ps, under 0.3 GPa, and another, PET-MAD, annealed them. VASP, in r²SCAN+rVV10 without spin, then relaxed each glass's atoms and volume at 0 K. The melts were cooled under a load, which was chosen to bring six trial glasses near their measured densities. So fast a quench leaves more disorder than a real glass has, and the composition may really crystallise or unmix.", "cell": "Number 6 of 6. One cell's values scatter about the glass's.", "atoms_in_the_cell": {"Ge": 25, "Sb": 40, "Te": 35}, "structure": {"method": "A learned potential's quench, last relaxed in r²SCAN+rVV10 by our DFT code.", "cubic_cell_side_angstrom": 14.794, "positions_angstrom": {"Ge": [[4.39, 7.7, 13.03], [2.7, 0.1, 3.29], [9.68, 10.01, 5.73], [6.1, 11.46, 6.76], [5.79, 4.06, 11.76], [2.46, 8.93, 14.22], [2.36, 11.47, 0.1], [13.62, 1.71, 13.44], [5.43, 9.17, 5.98], [2.5, 11.49, 4.19], [14.15, 1.86, 2.69], [7.3, 13.56, 14.44], [13.04, 9.01, 12.86], [2.45, 13.83, 7.52], [10.19, 13.72, 5.29], [9.35, 2.55, 6.74], [5.1, 7.2, 7.37], [12.69, 10.95, 14.42], [13.12, 5.55, 3.39], [5.2, 1.78, 12.54], [10.57, 7.3, 6.06], [0.42, 8.29, 3.12], [4.72, 8.27, 2.49], [3.56, 7.71, 9.21], [12.91, 6.69, 5.54]], "Sb": [[13.79, 2.65, 9.38], [9.62, 2.39, 13.02], [7.59, 14.07, 7.77], [10.9, 4.11, 3.7], [7.48, 0.39, 12.3], [9.77, 13.18, 0.54], [4.64, 3.8, 1.59], [7.18, 5.52, 4.05], [3.23, 2.08, 14.43], [9.03, 10.72, 1.83], [10.12, 4.08, 10.56], [7.28, 6.29, 8.61], [6.33, 14.69, 1.85], [6.21, 3.69, 9.17], [13.14, 7.38, 1.47], [12.31, 3.86, 14.33], [7.8, 5.16, 13.19], [0.53, 4.24, 2.73], [3.53, 3.61, 8.11], [1.91, 14.53, 11.71], [11.79, 0.56, 9.03], [9.49, 12.27, 9.02], [2.18, 5.52, 9.9], [11.95, 10.57, 2.35], [12.83, 4.71, 11.19], [5.93, 13.28, 10.12], [6.19, 11.12, 13.97], [0.92, 10.72, 10.81], [13.72, 6.97, 9.35], [5.64, 1.25, 5.95], [8.96, 1.47, 9.16], [0.7, 2.37, 11.66], [4.12, 0.79, 10.21], [8.84, 5.2, 6.41], [3.66, 14.35, 0.83], [14.75, 5.34, 0.12], [0.16, 14.57, 4.43], [10.57, 11.76, 12.96], [11.17, 7.14, 13.42], [9.26, 6.77, 11.26]], "Te": [[8.07, 9.95, 8.03], [7.06, 2.51, 1.03], [8.19, 12.06, 4.27], [12.05, 13.24, 3.35], [0.61, 10.9, 2.35], [0.47, 13.4, 9.54], [4.92, 10.93, 1.75], [3.98, 5.39, 5.95], [7.33, 8.4, 4.32], [4.17, 11.54, 8.65], [4.45, 13.61, 4.88], [9.29, 9.28, 13.73], [0.66, 7.95, 12.48], [11.61, 0.33, 12.27], [14.37, 5.3, 7.19], [11.12, 7.85, 8.55], [3.65, 2.51, 3.99], [14.79, 12.23, 13.45], [11.42, 11.95, 7.05], [3.1, 8.89, 4.7], [0.94, 1.41, 6.53], [1.56, 9.13, 8.32], [6.2, 6.88, 14.79], [8.02, 1.74, 4.58], [13.68, 9.14, 5.33], [3.97, 11.92, 12.5], [12.93, 10.22, 10.52], [0.85, 12.08, 6.23], [2.53, 7.09, 1.26], [5.49, 8.52, 10.81], [3.47, 5.23, 12.44], [9.37, 5.95, 2.24], [14.74, 0.35, 0.61], [11.82, 1.87, 6.29], [11.58, 2.06, 1.87]]}}, "density": {"method": "The volume that VASP's r²SCAN+rVV10 gave after the learned potential's quench.", "known_error": "It was about 4% under the measured density in 32 chalcogenide glasses and films.", "g_per_cm3": 5.72}, "thermal_conductivity": {"method": "Calculated by the harmonic theory of Allen and Feldman, in r²SCAN+rVV10 without spin, by our plane-wave PAW DFT code. That relaxed the cell's atoms again at its volume, to 0.003 eV/Å, and found its force constants by perturbation theory, at 300 eV and Γ. They were interpolated to 4×4×4 wavevectors. The long-ranged forces of the Born charges are left out in this cell, where the filled and empty levels at that k-point, which may be a defect's, lie within 0.5 eV, and the levels there are smeared by 0.05 eV. A mode's diffusivity sums its couplings to the others by the heat flux, and we gave that sum's delta function a Gaussian's standard deviation of 0.31 meV, which is four spacings of the lower half of the modes. The modes have Bose–Einstein statistics, and the structure is frozen at every temperature. Anharmonicity, the long free paths of sound waves, any electrons' heat and a film's interfaces are left out.", "known_error": "It usually reads low, and it failed its check on changes. For about 35 chalcogenide glasses and films at room temperature, it gave a median of about 0.75 of the measured value, and 0.6 to 1.15 for eight in ten. Most bulk selenides read about 0.7, as did Ge₂Sb₂Te₅, the best-measured film, while one laboratory's films and two Te-rich glasses mostly read high. It followed the changes among bulk Ge–Ga–Se glasses, but among like tellurides it did worse than assuming none. Other temperatures are unchecked, and many such glasses soften or crystallise below 600 K.", "at_300_k_w_per_m_k": 0.146, "along_x_y_and_z_at_300_k_w_per_m_k": [0.144, 0.145, 0.148], "by_temperature_w_per_m_k": {"100 K": 0.137, "150 K": 0.142, "200 K": 0.144, "250 K": 0.145, "300 K": 0.146, "400 K": 0.146, "500 K": 0.147, "600 K": 0.147}}, "run_times": ["r²SCAN+rVV10 relaxation, perturbation theory and Allen–Feldman sums in our DFT code (100 atoms): 3,006 s on 16 vCPUs (AMD EPYC)."]}